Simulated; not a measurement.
{"title": "Zn(C₂H₅)₂(g) → ZnC₂H₅* + C₂H₅*, at two atoms of one trimer (bare As and bare As) on GaAs(111)B-2×2", "sort": "dissociative adsorption", "process": "epitaxy on GaAs from the vapour, or its doping, pretreatment or contamination", "equation": "Zn(C₂H₅)₂(g) → ZnC₂H₅* + C₂H₅*", "surface": "GaAs(111)B-2×2: one As trimer and one rest atom in each 2×2 unit. It is clean. The site is two atoms of one trimer (As and As), which are bare. In the equation, * marks a group on the surface.", "molecules": ["diethylzinc"], "series": [{"series": "dissociative adsorption, as the face changes (reaction: Zn(C₂H₅)₂(g) → ZnC₂H₅* + C₂H₅*; crystal: GaAs; cover of the other sites: none)", "what_changes": "the face", "here": "(111)B-2×2, at two atoms of one trimer (bare As and bare As)"}, {"series": "dissociative adsorption, as the reaction changes (crystal: GaAs; face: (111)B-2×2; cover of the other sites: none; at two atoms of one trimer (bare As and bare As))", "what_changes": "the reaction", "here": "Zn(C₂H₅)₂(g) → ZnC₂H₅* + C₂H₅*"}, {"series": "dissociative adsorption, as the crystal changes (reaction: Zn(C₂H₅)₂(g) → ZnC₂H₅* + C₂H₅*; face: (111)B-2×2; cover of the other sites: none; at two atoms of one trimer (bare As and bare As))", "what_changes": "the crystal", "here": "GaAs"}], "method": {"slab": "The slab has 6 atomic layers, and was built at the bulk's r²SCAN+rVV10 lattice constants. Its lowest two layers are held, as is the underside's ending of H on three dangling bonds in four and AsH₃ on the fourth. The top's reconstruction and cover were chosen, and weren't tested against others. For this record DFT relaxed all but the 45 held atoms of the slab's 102 (Ga₃₆As₄₈H₁₈), in a periodic cell of 13.83 by 13.83 Å at 60° (1.66 nm²) that is 30 Å high.", "dft": "Plane-wave PAW DFT in our DFT code, with a cutoff of 510 eV (around which the plane waves fade out), a 2×2 mesh of k-points shifted from Γ by 0.5 and 0.5 of a step, Gaussian smearing of 0.02 eV and a dipole correction. Each gas is one molecule in a box, at the same cutoff. Structures were converged on r²SCAN+rVV10's own forces, to 0.03 eV/Å unless a doubt says otherwise, by our optimiser, in which a learned potential only chooses the next point. Each energy is then a single point with a search for lower electronic states, magnetic ones included. The values in HSE06-D3(BJ), rev-vdW-DF2 and RPBE are such single points on r²SCAN+rVV10's structures, and not those methods' own minima or saddles. RPBE has no dispersion term, so can put a state that dispersion binds, as it does a large adsorbed molecule, far too high.", "search": "Paths were searched with the potential PET-MAD (PET-MAD-S 1.6, learned from r²SCAN without spin), with D3(BJ) added. From 2 choices of reacting atoms it relaxed 112 poses with the bonds half made, tried to climb from 22 of them to saddles, and drove the bonds from 26 other starts, and found 2 paths, repeats included. 2 of the lowest paths were then tried in DFT. The record gives one that runs downhill from the gas if there is one, and otherwise the lowest, preferring those without side reactions. Each saddle has a negative curvature in DFT, and was followed down on both sides. A lower path, or another reaction altogether, may exist. Any barrier between the gas and the path's start wasn't searched for in DFT.", "zero_point_terms": "They are harmonic, from the vibrations of 20 atoms at and around the reacting bonds, with all the others held. Each is for r²SCAN+rVV10's own states, and needn't suit a method whose value is between others.", "warnings": "The optimiser's points go through the program's interface for dynamics, which can warn of a trajectory's energy whenever the search jumps to an unrelated structure. A real change of electronic state at a given structure shows against its single point, and is then listed as a doubt."}, "known_errors": ["This sort of step missed our check against measurements. Against 3 measured activation energies of hydrides' and HCl's sticking on Si(001) and Ge(001), with zero-point terms added and the lowest of our mechanisms for each, r²SCAN+rVV10 was off by 0.33 eV on average (98% of their mean size), and too low in each. On the same structures the error was 0.26 eV (77%) in HSE06-D3(BJ), 0.21 eV (62%) in rev-vdW-DF2, 0.19 eV (57%) in RPBE. An apparent activation energy of sticking is only a rough measure of the saddle's energy from the gas.", "In 94 random steps of this kind, a second search with two to four times the tries found a path more than 0.1 eV lower, or one with no barrier, in 6, where barriers averaged 1.0 eV. Six slower ones hadn't ended, and neither search can find a mechanism that wasn't among its routes.", "On our structures, mostly of non-metals, VASP's single points repeated 133 of r²SCAN+rVV10's barriers to 0.008 eV on average (1% of their mean size), and 159 reaction energies to 0.012 eV (1%). A finer k-mesh moved such values by under 0.01 eV on average (under 1%), and by 0.17 eV at most.", "Energies are electronic ones, extrapolated to no smearing, with no zero-point, thermal or entropy terms and no spin–orbit coupling. They hold for this slab and coverage, and the slab's size wasn't varied for this case."], "reacting_bonds": {"site_and_mechanism": "ZnC₂H₅ goes to a surface As atom and C₂H₅ to the other", "bonds_to_form": ["Zn103–As98", "C104–As97"], "bonds_to_break": ["Zn103–C104"], "bonds_free_to_break_or_stay": ["As97–As98"]}, "outcome": "One saddle was found on the path.", "values": [{"quantity": "barrier", "definition": "The energy of the saddle less that of the path's start.", "eV": {"r²SCAN+rVV10": 0.65, "HSE06-D3(BJ)": 0.64, "rev-vdW-DF2": 0.73, "RPBE": 1.03}, "agreement": "The slab's 3 methods with dispersion span 0.09 eV, or 14% of r²SCAN+rVV10's value.", "zero_point_term_to_add_eV": {"r²SCAN+rVV10": -0.02}}, {"quantity": "saddle's energy from the gas", "definition": "The energy of the saddle less that of the reactants apart. It's negative where the saddle lies below the gas's level.", "eV": {"r²SCAN+rVV10": 0.13, "HSE06-D3(BJ)": -0.06, "rev-vdW-DF2": 0.32, "RPBE": 1.54}, "agreement": "The slab's 3 methods with dispersion disagree on the sign, and span 0.38 eV, or 292% of r²SCAN+rVV10's value. RPBE, without dispersion, has the same sign as r²SCAN+rVV10.", "zero_point_term_to_add_eV": {"r²SCAN+rVV10": 0.0}}, {"quantity": "reverse barrier", "definition": "The energy of the saddle less that of the path's end.", "eV": {"r²SCAN+rVV10": 1.39, "HSE06-D3(BJ)": 1.51, "rev-vdW-DF2": 1.34, "RPBE": 1.5}, "agreement": "The slab's 3 methods with dispersion span 0.17 eV, or 12% of r²SCAN+rVV10's value.", "zero_point_term_to_add_eV": {"r²SCAN+rVV10": -0.06}}, {"quantity": "largest rise", "definition": "Each method's own largest rise from one state to a later one, between the reactants and the products, among the states that it calculated. In r²SCAN+rVV10 it's from the path's start to the saddle.", "eV": {"r²SCAN+rVV10": 0.65, "HSE06-D3(BJ)": 0.64, "rev-vdW-DF2": 0.73, "RPBE": 1.54}, "agreement": "The slab's 3 methods with dispersion span 0.09 eV, or 14% of r²SCAN+rVV10's value.", "zero_point_term_to_add_eV": {"r²SCAN+rVV10": -0.02}}, {"quantity": "adsorption energy", "definition": "The energy of the path's start less that of the reactants apart. It's negative where the gas binds, before it reacts. Only places near the reacting sites were searched.", "eV": {"r²SCAN+rVV10": -0.51, "HSE06-D3(BJ)": -0.7, "rev-vdW-DF2": -0.4, "RPBE": 0.52}, "agreement": "The slab's 3 methods with dispersion agree on the sign, and span 0.30 eV, or 59% of r²SCAN+rVV10's value. RPBE, without dispersion, has the opposite sign to r²SCAN+rVV10.", "zero_point_term_to_add_eV": {"r²SCAN+rVV10": 0.02}}, {"quantity": "reaction energy", "definition": "The energy of the path's end less that of the reactants apart. It's negative where the step releases energy. The product is the minimum in which this path ends, and may not be the lowest.", "eV": {"r²SCAN+rVV10": -1.25, "HSE06-D3(BJ)": -1.56, "rev-vdW-DF2": -1.01, "RPBE": 0.04}, "agreement": "The slab's 3 methods with dispersion agree on the sign, and span 0.55 eV, or 44% of r²SCAN+rVV10's value. RPBE, without dispersion, has the opposite sign to r²SCAN+rVV10.", "zero_point_term_to_add_eV": {"r²SCAN+rVV10": 0.06}}], "rate_constants": {"about": "log₁₀ of rates in s⁻¹ over one saddle at one site, by harmonic transition-state theory. Each takes its method's energies, and r²SCAN+rVV10's quantum vibrations of the atoms that the zero-point terms cover, with those under 50 cm⁻¹ raised to that. The spread is that of the methods with dispersion. It isn't the whole error, since tunnelling, other paths, anharmonic motion and the other atoms' entropy are left out. None is given where a barrier is too low for the theory, or from a molecule that the method binds by under 3kT. They haven't been checked against measurements, and aren't rates of growth or etching.", "tables": [{"of": "From the gas over the saddle. It's for a free site and an ideal gas at 1 Torr, and holds while adsorbed molecules mostly desorb again. None is given where they would mostly fill the site.", "rates": [{"celsius": 400, "log10_per_second": {"r²SCAN+rVV10": -1.3, "HSE06-D3(BJ)": 0.1, "rev-vdW-DF2": -2.7, "RPBE": -11.8}, "spread_in_decades": 2.8}, {"celsius": 550, "log10_per_second": {"r²SCAN+rVV10": -1.0, "HSE06-D3(BJ)": 0.2, "rev-vdW-DF2": -2.1, "RPBE": -9.6}, "spread_in_decades": 2.3}, {"celsius": 700, "log10_per_second": {"r²SCAN+rVV10": -0.7, "HSE06-D3(BJ)": 0.3, "rev-vdW-DF2": -1.7, "RPBE": -8.0}, "spread_in_decades": 2.0}]}, {"of": "From the path's start over the saddle. The molecule can desorb instead, so this doesn't rank gases by how readily they react.", "rates": [{"celsius": 400, "log10_per_second": {"r²SCAN+rVV10": 7.6, "HSE06-D3(BJ)": 7.7, "rev-vdW-DF2": 7.1, "RPBE": null}, "spread_in_decades": 0.6}, {"celsius": 550, "log10_per_second": {"r²SCAN+rVV10": 8.5, "HSE06-D3(BJ)": 8.5, "rev-vdW-DF2": 8.0, "RPBE": null}, "spread_in_decades": 0.5}, {"celsius": 700, "log10_per_second": {"r²SCAN+rVV10": 9.1, "HSE06-D3(BJ)": 9.1, "rev-vdW-DF2": 8.7, "RPBE": null}, "spread_in_decades": 0.4}]}, {"of": "Backwards from the path's end over the saddle.", "rates": [{"celsius": 400, "log10_per_second": {"r²SCAN+rVV10": 2.6, "HSE06-D3(BJ)": 1.7, "rev-vdW-DF2": 3.0, "RPBE": 1.8}, "spread_in_decades": 1.3}, {"celsius": 550, "log10_per_second": {"r²SCAN+rVV10": 4.5, "HSE06-D3(BJ)": 3.8, "rev-vdW-DF2": 4.8, "RPBE": 3.8}, "spread_in_decades": 1.0}, {"celsius": 700, "log10_per_second": {"r²SCAN+rVV10": 5.8, "HSE06-D3(BJ)": 5.2, "rev-vdW-DF2": 6.0, "RPBE": 5.2}, "spread_in_decades": 0.8}]}]}, "states": {"about": "All of these are r²SCAN+rVV10's, unless a key names another method. An atom's number is its place in the cell, and a bonded neighbour is any atom within about 1.3 times the sum of the covalent radii, which at a saddle can be a mere contact. Energies count from the surface before the step, with any arriving gas far away. An imaginary wavenumber is from DFT's curvature along a direction that the optimiser's model gave, so its size is a lower limit. Bader's charges are left out where their basins were doubtful, and on a slab with covalent bonds between like atoms, where their signs can mislead. Löwdin's are on another scale, and are too positive by the electrons that their orbitals miss, as their mean shows. A slab's gap and edges are those of the whole thin slab at its k-points, surface states and underside included, so they aren't the material's own. Those points omit Γ, so they can overstate even the slab's gap, and serve only to compare states. Where a molecule has no bound empty level, its LUMO is a state of its box. The dipole is the whole cell's, and is positive where its positive end is on top.", "in_order": [{"state": "the surface before the step", "is": "a minimum", "lengths_Å": {"As97–As98": 2.48}, "bonded_neighbours_Å": {"As97": "As4 2.45, As98 2.48, As99 2.49", "As98": "As6 2.45, As99 2.48, As97 2.48"}, "loewdin_charges_e": {"As97": 0.08, "As98": 0.08, "mean of all atoms": 0.03}, "gap_eV": {"r²SCAN+rVV10": 1.77, "HSE06-D3(BJ)": 2.16}, "band_edges_from_the_vacuum_eV": {"r²SCAN+rVV10": {"highest_filled": -5.3, "lowest_empty": -3.53}, "HSE06-D3(BJ)": {"highest_filled": -5.48, "lowest_empty": -3.32}}, "dipole_e_Å": -1.54}, {"state": "the arriving gas", "is": "a molecule of ZnC₄H₁₀", "lengths_Å": {"Zn103–C104": 1.93}, "bonded_neighbours_Å": {"Zn103": "C111 1.93, C104 1.93", "C104": "H110 1.10, H109 1.10, C105 1.53, Zn103 1.93"}, "loewdin_charges_e": {"Zn103": 1.12, "C104": -0.78, "mean of all atoms": 0.04}, "homo_lumo_gap_eV": {"r²SCAN+rVV10": 5.11, "HSE06-D3(BJ)": 5.47}}, {"state": "the path's start", "is": "a minimum", "energy_eV": -0.51, "lengths_Å": {"Zn103–As98": 3.35, "C104–As97": 3.49, "Zn103–C104": 1.94, "As97–As98": 2.5}, "bonded_neighbours_Å": {"As97": "As4 2.46, As99 2.48, As98 2.50", "As98": "As6 2.45, As99 2.48, As97 2.50", "Zn103": "C104 1.94, C111 1.94", "C104": "H110 1.10, H109 1.10, C105 1.53, Zn103 1.94"}, "loewdin_charges_e": {"As97": 0.07, "As98": 0.07, "Zn103": 1.15, "C104": -0.75, "mean of all atoms": 0.03}, "gap_eV": {"r²SCAN+rVV10": 1.76, "HSE06-D3(BJ)": 2.15}, "dipole_e_Å": -1.55}, {"state": "the saddle", "is": "a saddle", "energy_eV": 0.13, "lengths_Å": {"Zn103–As98": 3.15, "C104–As97": 2.35, "Zn103–C104": 2.25, "As97–As98": 2.54}, "angles_deg": {"C104–Zn103–As98": 106, "As97–As98–Zn103": 55, "Zn103–C104–As97": 71, "As98–As97–C104": 125}, "imaginary_wavenumber_per_cm": 146, "bonded_neighbours_Å": {"As97": "C104 2.35, As4 2.47, As98 2.54, As99 3.00, Zn103 2.69", "As98": "As99 2.44, As6 2.45, As97 2.54", "Zn103": "C111 1.96, C104 2.25, As2 2.50, As97 2.69", "C104": "H109 1.09, H110 1.11, C105 1.52, Zn103 2.25, As97 2.35"}, "loewdin_charges_e": {"As97": 0.08, "As98": 0.07, "Zn103": 1.25, "C104": -0.55, "mean of all atoms": 0.03}, "gap_eV": {"r²SCAN+rVV10": 1.12, "HSE06-D3(BJ)": 1.5}, "dipole_e_Å": -1.56, "other_bonds_since_the_reactants": "As2–Zn103 formed"}, {"state": "the path's end", "is": "a minimum", "energy_eV": -1.25, "lengths_Å": {"Zn103–As98": 2.43, "C104–As97": 1.98, "Zn103–C104": 4.33, "As97–As98": 3.46}, "bonded_neighbours_Å": {"As97": "C104 1.98, As4 2.42, As99 2.50, Zn103 2.71", "As98": "Zn103 2.43, As6 2.44, As99 2.48", "Zn103": "C111 1.95, As98 2.43, As97 2.71", "C104": "H109 1.09, H110 1.09, C105 1.52, As97 1.98"}, "loewdin_charges_e": {"As97": 0.14, "As98": -0.32, "Zn103": 1.13, "C104": -0.4, "mean of all atoms": 0.03}, "gap_eV": {"r²SCAN+rVV10": 1.72, "HSE06-D3(BJ)": 2.12}, "dipole_e_Å": -1.4, "other_bonds_since_the_reactants": "As97–Zn103 formed"}]}, "structures": {"about": "Positions in Å of the reacting groups and the atoms that hold them, with the vacuum along +z. The slab is periodic in its plane, so two bonded atoms may be printed a cell apart. The minima and saddles are r²SCAN+rVV10's.", "the path's start": "As2 11.54 0.01 16.79; As4 8.11 2.08 16.20; As6 11.44 4.00 16.20; As97 8.45 2.84 18.52; As98 10.62 4.08 18.52; As99 8.47 5.32 18.47; Zn103 11.09 1.14 20.07; C104 9.60 -0.10 19.99; C105 8.56 0.02 21.10; H106 7.78 -0.75 21.01; H107 9.00 -0.09 22.09; H108 8.05 0.98 21.08; H109 9.13 -0.03 19.00; H110 10.08 -1.09 20.02; C111 12.66 2.18 20.54; C112 13.59 1.42 21.49; H113 14.49 1.98 21.73; H114 13.09 1.19 22.44; H115 13.91 0.46 21.07; H116 13.20 2.47 19.63; H117 12.34 3.12 21.00", "the saddle": "As2 11.48 0.04 16.57; As4 8.12 2.04 16.25; As6 11.44 4.02 16.22; As97 8.68 2.45 18.62; As98 10.62 4.08 18.53; As99 8.60 5.45 18.53; Zn103 10.91 0.96 18.82; C104 8.83 0.20 19.26; C105 8.50 0.22 20.74; H106 8.15 -0.76 21.08; H107 9.36 0.50 21.35; H108 7.70 0.94 20.95; H109 7.97 0.00 18.63; H110 9.54 -0.63 19.03; C111 12.05 1.10 20.41; C112 12.40 -0.28 20.96; H113 13.06 -0.22 21.84; H114 11.51 -0.83 21.27; H115 12.92 -0.89 20.22; H116 12.96 1.66 20.15; H117 11.53 1.70 21.16", "the path's end": "As2 11.50 0.04 16.75; As4 8.06 2.01 16.14; As6 11.52 4.04 16.19; As97 8.38 2.52 18.49; As98 11.10 4.66 18.52; As99 8.64 5.00 18.60; Zn103 10.94 2.38 19.35; C104 6.63 2.01 19.27; C105 6.57 2.36 20.74; H106 5.62 2.01 21.17; H107 7.38 1.89 21.30; H108 6.62 3.44 20.89; H109 5.83 2.49 18.70; H110 6.57 0.93 19.10; C111 11.43 0.93 20.56; C112 10.47 -0.26 20.52; H113 10.75 -1.04 21.24; H114 9.44 0.03 20.74; H115 10.47 -0.73 19.53; H116 12.45 0.61 20.33; H117 11.46 1.36 21.57"}, "run_times": ["relaxations with the learned potential PET-MAD and D3(BJ) (102 atoms): 36 s on 8 vCPUs (Intel Xeon).", "search for the step's paths with the learned potential PET-MAD and D3(BJ) (117 atoms): 6,198 s on 16 vCPUs (Intel Xeon).", "r²SCAN+rVV10 relaxation in our DFT code, with the learned potential PET-MAD choosing the steps, 3 runs (102 to 117 atoms): 98 to 820 s each on 16 vCPUs (Intel Xeon).", "r²SCAN+rVV10 single point in our DFT code, with a search for lower electronic states, 6 runs (102 to 117 atoms): 270 to 468 s each on 16 vCPUs (AMD EPYC, Intel Xeon).", "r²SCAN+rVV10 relaxation of a molecule in our DFT code, with the learned potential PET-MAD choosing the steps (15 atoms): 31 s on 8 vCPUs (AMD EPYC).", "r²SCAN+rVV10 single point of a molecule in our DFT code, with a search for lower electronic states (15 atoms): 25 s on 8 vCPUs (AMD EPYC).", "r²SCAN+rVV10 search for saddles and their ends in our DFT code, with the learned potential PET-MAD choosing the steps (117 atoms): 8,767 s on 16 vCPUs (Intel Xeon).", "rev-vdW-DF2 single point of a molecule in our DFT code, with a search for lower electronic states (15 atoms): 20 s on 8 vCPUs (AMD EPYC).", "RPBE single point of a molecule in our DFT code, with a search for lower electronic states (15 atoms): 10 s on 8 vCPUs (AMD EPYC).", "HSE06-D3(BJ) single point of a molecule in our DFT code, with a search for lower electronic states (15 atoms): 30 s on 8 vCPUs (AMD EPYC).", "rev-vdW-DF2 single point in our DFT code, with a search for lower electronic states (102 atoms): 288 s on 16 vCPUs (Intel Xeon).", "RPBE single point in our DFT code, with a search for lower electronic states (102 atoms): 148 s on 16 vCPUs (AMD EPYC).", "HSE06-D3(BJ) single point in our DFT code, with a search for lower electronic states (102 atoms): 1,326 s on 32 vCPUs (AMD EPYC).", "rev-vdW-DF2 single points on 3 structures in our DFT code, with a search for lower electronic states (117 atoms): 2,078 s on 16 vCPUs (Intel Xeon).", "RPBE single points on 3 structures in our DFT code, with a search for lower electronic states (117 atoms): 829 s on 16 vCPUs (Intel Xeon).", "HSE06-D3(BJ) single points on 3 structures in our DFT code, with a search for lower electronic states (117 atoms): 121 s on one H100.", "r²SCAN+rVV10 force constants by finite differences in our DFT code, 4 runs (102 to 117 atoms): 2,413 to 5,600 s each on 16 vCPUs (AMD EPYC, Intel Xeon).", "r²SCAN+rVV10 force constants by finite differences in our DFT code (15 atoms): 598 s on 8 vCPUs (Intel Xeon)."]}